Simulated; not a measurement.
{"formula": "CaCrIn5", "space_group": "P4/mmm", "property": "Bader charges", "method": {"name": "r²SCAN, with Bader's analysis of the density", "program": "our DFT code", "known_error": "In our tests on over 100 crystals, our DFT code's and VASP's mean charges of an element differed by 0.01 e in the median, and by about 0.3 e at most, in perchlorates, where our DFT code's match a calculation with all the electrons."}, "notes": ["Sites are numbered by element in the order of the structure's list, and are given only where an element's atoms differ by 0.05 e or more.", "A Bader charge is not an oxidation state: in a salt it's usually smaller, and in an alloy it also counts how the atoms share the space.", "Our own script averages the atoms' charges, and gives any maximum of the density on a bond between two like atoms of a non-metal or metalloid to those atoms.", "Electrons between the atoms, as in an electride, count as an atom's unless the density has a maximum there.", "The remaining notes are on the crystal's structure and ground state.", "r²SCAN puts the magnetic metals Cr, Fe and Co too low in energy beside many of their compounds, so one that has been made can seem unstable, most of all where that element is among its competing phases.", "r²SCAN can give a metal moments that are too large, or that the real one lacks, and can choose the wrong order."], "structure": {"cell": {"a": 4.769, "c": 7.553}, "sites": [["Ca", "1a", 0, 0, 0], ["Cr", "1b", 0, 0, 0.5], ["In", "1c", 0.5, 0.5, 0], ["In", "4i", 0, 0.5, 0.2962]], "relaxed_in": "r²SCAN", "starting_structure": "a calculated one from the Alexandria database"}, "values": {"mean_charges_e": {"Ca": 1.29, "Cr": 0.35, "In": -0.33}, "charges_of_unlike_sites_e": {"In1": -0.4, "In2": -0.31}, "mean_basin_volumes_Å3": {"Ca": 14.3, "Cr": 15.9, "In": 28.3}}, "ground_state": {"method": "r²SCAN", "program": "our DFT code", "energy_above_hull_meV_per_atom": 40, "magnetic_order": "ferromagnetic"}, "run_times": {"this_property": ["Our DFT code, r²SCAN single point with Bader charges (7 atoms, 512 k-points, spin-polarised): 56 s on 4 vCPUs (Intel Xeon)."]}}